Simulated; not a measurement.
{"formula": "Tl3IrCl6", "space_group": "P2_1/c", "property": "Mössbauer parameters", "of": {"nucleus": "193Ir"}, "method": {"name": "r²SCAN+rVV10", "program": "dft", "known_error": "These runs use's own PAW data, which differ from the ground state's."}, "notes": ["Spin–orbit coupling is left out, which can move the gradients at and beside Tl and Ir. In our tests it moved some heavy elements' by next to nothing, and Bi's in Bi₂Se₃ by over half.", "Where the asymmetry is near 1, the signs and Vzz's axis say little.", "The remaining notes are on the crystal's structure and ground state.", "In our tests on compounds of Rh, Ir, Pd, Pt or Au with oxygen or a halogen, the gap in r²SCAN+rVV10 was typically 30 to 50% narrower than HSE06's, which may itself be too wide.", "With spin–orbit coupling a gap in r²SCAN+rVV10 is usually too narrow, so it needn't be nearer the real one than the gap without."], "structure": {"cell": {"a": 6.669, "b": 8.008, "c": 11.875, "beta": 120.32}, "sites": [["Tl", "2a", 0, 0, 0], ["Tl", "4e", 0.2014, 0.0814, 0.7531], ["Ir", "2d", 0.5, 0, 0.5], ["Cl", "4e", 0.1713, 0.1464, 0.4719], ["Cl", "4e", 0.2952, 0.7549, 0.9398], ["Cl", "4e", 0.3917, 0.0506, 0.2816]], "relaxed_in": "r²SCAN+rVV10", "starting_structure": "a calculated one from the Alexandria database"}, "values": {"sites": {"Ir": {"isomer_shift_mm_per_s": -2.0, "quadrupole_splitting_mm_per_s": 0.22, "Vzz_1e21_V_per_m2": 1.25, "asymmetry": 0.92, "Vzz_axis": "at 86° to its shortest bond (to Cl)"}}}, "ground_state": {"method": "r²SCAN+rVV10", "program": "dft", "energy_above_hull_meV_per_atom": 33, "magnetic_order": "none"}, "notes_on_the_results": {"notes": ["The parameters are for atoms at rest. Velocities are for the γ ray of 73 keV. The splitting has the sign of eQVzz, for the ground level's tabulated quadrupole moment Q of +751 mb (Stone, IAEA, INDC(NDS)-0833, 2021).", "By Löwdin's projections in the DFT code, Ir's d orbitals hold 7.66 electrons, and dxy + dx²−y² − (dxz + dyz)/2 − dz² is +0.03, with z along the axis of Vzz. These counts move charge from anions to cations, so they compare only between sites with like neighbours, and to about 0.03 electron. A positive imbalance makes Vzz more positive, but uneven p orbitals, which aren't counted, often outweigh it.", "The isomer shift is against Ir metal, from the density at the nucleus by a straight line that is fitted to the measured shifts of 7 sites. So few sites make the known error itself unsure, and five of them are complex ions, which we calculated in salts of our own choice.", "The remaining notes are on the crystal's structure and ground state.", "The crystal lies 33 meV per atom above another structure of this formula, one built by analogy with a form of K₃IrCl₆, in space group P2_1/c too but with its atoms arranged differently."]}, "run_times": {"this_property": ["r²SCAN+rVV10 single point with electric field gradients (20 atoms, 72 k-points): 96 s on 4 vCPUs (Intel Xeon).", "r²SCAN+rVV10 single point (20 atoms, 72 k-points): 16 s on 16 vCPUs (AMD EPYC).", "Together these used 11 vCPU-minutes."]}}